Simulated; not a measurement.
{"formula": "SrSnGe2S6", "space_group": "C2/c", "property": "electric field gradients and quadrupole couplings", "method": {"name": "r²SCAN+rVV10", "program": "dft", "known_error": "In our tests on 74 crystals, 83 quadrupole couplings of various elements lay typically 10% from the measured ones, and within 25% four times in five, though small ones can be far off."}, "notes": ["The gradients are for atoms at rest. Vzz is the tensor's principal value of largest size. A coupling is the size of eQVzz/h, for the isotope's tabulated quadrupole moment Q (Stone, IAEA, INDC(NDS)-0833, 2021). A site's number counts its element's sites in the structure's order.", "Spin–orbit coupling is left out, which can move the gradients at and beside Sn. In our tests it moved some heavy elements' by next to nothing, and Bi's in Bi₂Se₃ by over half.", "The remaining notes are on the crystal's structure and ground state.", "The gap in r²SCAN+rVV10 is typically 20 to 30% too narrow, by our tests."], "caution": "Some of these results are doubtful; see the notes after them.", "structure": {"cell": {"a": 13.066, "b": 11.528, "c": 6.978, "beta": 107.05}, "sites": [["Sr", "4e", 0, 0.1149, 0.25], ["Sn", "4e", 0, 0.7066, 0.25], ["Ge", "8f", 0.2131, 0.4138, 0.2334], ["S", "8f", 0.1104, 0.0961, 0.6762], ["S", "8f", 0.1429, 0.448, 0.4947], ["S", "8f", 0.1512, 0.2454, 0.1221]], "relaxed_in": "r²SCAN+rVV10", "starting_structure": "a calculated one from the Alexandria database"}, "values": {"sites": {"Sr": {"Vzz_1e21_V_per_m2": -0.87, "asymmetry": 0.18, "isotope": "87Sr", "quadrupole_coupling_size_MHz": 6.38, "highest_NQR_line_MHz": 1.06}, "Sn": {"Vzz_1e21_V_per_m2": 12.4, "asymmetry": 0.72}, "Ge": {"Vzz_1e21_V_per_m2": -5.73, "asymmetry": 0.83, "isotope": "73Ge", "quadrupole_coupling_size_MHz": 27.1, "highest_NQR_line_MHz": 4.26}, "S1": {"Vzz_1e21_V_per_m2": 15.4, "asymmetry": 0.38, "Vzz_axis": "towards a neighbouring Ge", "isotope": "33S", "quadrupole_coupling_size_MHz": 25.9, "highest_NQR_line_MHz": 13.3}, "S2": {"Vzz_1e21_V_per_m2": -17.3, "asymmetry": 0.81, "Vzz_axis": "at 88° to its shortest bond (to Ge)", "isotope": "33S", "quadrupole_coupling_size_MHz": 29.0, "highest_NQR_line_MHz": 16.0}, "S3": {"Vzz_1e21_V_per_m2": 14.8, "asymmetry": 0.42, "Vzz_axis": "towards a neighbouring Ge", "isotope": "33S", "quadrupole_coupling_size_MHz": 24.9, "highest_NQR_line_MHz": 12.8}}}, "ground_state": {"method": "r²SCAN+rVV10", "program": "dft", "energy_above_hull_meV_per_atom": 94, "magnetic_order": "none"}, "notes_on_the_results": {"notes": ["By Löwdin's projections, S1's p orbital along the axis of Vzz holds 1.29 electrons, and the two across it 1.69 each on average; S2's p orbital along the axis of Vzz holds 1.80 electrons, and the two across it 1.37 each on average; S3's p orbital along the axis of Vzz holds 1.28 electrons, and the two across it 1.68 each on average. These counts move charge from anions to cations, so they compare only between sites with like neighbours, and to about 0.03 electron. In our tests such counts followed large changes of a gradient, but not always those of about 10%.", "Where the asymmetry is near 1, Vzz's sign and axis say little."]}, "run_times": {"this_property": ["r²SCAN+rVV10 single point with electric field gradients (20 atoms, 90 k-points): 14 s on 16 vCPUs (AMD EPYC).", "r²SCAN+rVV10 single point (20 atoms, 90 k-points): 21 s on 16 vCPUs (AMD EPYC).", "Together these used 9.3 vCPU-minutes."]}}